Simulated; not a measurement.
{"formula": "BiPdIrO6", "space_group": "P4_2nm", "property": "relaxed structure and formation energy", "method": {"name": "r²SCAN", "program": "dft", "known_error": "On oxides and halides in our tests, it missed measured formation enthalpies by 0.07 eV per atom and volumes by 1% on average. Its competing phases and elements may have used any of our builds. Put on one zero, their energies agreed within 0.13 meV per atom in nine of ten, but about one magnetic run in fifty ended in another state."}, "notes": ["A learned potential took the relaxation's first steps, and DFT finished it. No distortion of lower symmetry was looked for, except any that an order of spins or orbitals brings, so the crystal may be unstable against one.", "The values with spin–orbit coupling rest on a further run, with no atom moved and the spins started along c. All the others leave it out. In our tests on four compounds of Pb, formation energies lay 0.12 eV per atom below measured enthalpies on average without the coupling, and 0.03 below with it.", "The hull is built from a list of measured and predicted phases of these elements, in the same method. Most of those were relaxed by a learned potential and then loosely by DFT, which in a few left the potential's cell as it was.", "In our tests the cohesive energies of 22 transition metals missed by 0.4 eV per atom on average, and a compound carries its elements' errors in proportion.", "Without spin–orbit coupling, which lowers free atoms of Tl, Pb, Bi and Po, the cohesive energy is too high.", "The states at the Fermi level are averaged over about 0.1 eV.", "A label such as O1 counts that element's sites, in the structure's order.", "Our list of phases has no other structure of this formula, so none was compared.", "Without a U, r²SCAN can turn an insulating oxide or halide with moments into a metal.", "The magnetic orders were compared without spin–orbit coupling, which is strong on Ir, and can change which is lowest.", "r²SCAN can give a metal moments that are too large, or that the real one lacks, and can choose the wrong order."], "caution": "Some of these results are doubtful; see the notes after them.", "structure": {"cell": {"a": 4.72, "c": 9.807}, "sites": [["Bi", "2a", 0, 0, 0], ["Pd", "2a", 0, 0, 0.3314], ["Ir", "2a", 0, 0, 0.6694], ["O", "4c", 0.1773, 0.1773, 0.5035], ["O", "4c", 0.1948, 0.1948, 0.8233], ["O", "4c", 0.2103, 0.2103, 0.1736]], "relaxed_in": "r²SCAN", "before_relaxation": {"source": "a calculated one from the Alexandria database", "space_group": "P4_2nm", "cell": {"a": 4.806, "c": 9.939}, "sites": [["Bi", "2a", 0, 0, 0], ["Pd", "2a", 0, 0, 0.331], ["Ir", "2a", 0, 0, 0.6692], ["O", "4c", 0.1754, 0.1754, 0.505], ["O", "4c", 0.1938, 0.1938, 0.8206], ["O", "4c", 0.2129, 0.2129, 0.1736]]}}, "values": {"formation_energy_eV_per_atom": -0.781, "energy_above_hull_meV_per_atom": 94, "cohesive_energy_eV_per_atom": 4.18, "band_gap_eV": 0.0, "states_at_fermi_level_per_eV_per_atom": 0.26, "unenhanced_sommerfeld_coefficient_mJ_per_K2_per_mol_of_atoms": 0.61, "density_g_per_cm3": 9.17, "volume_Å3_per_atom": 12.14, "magnetic_order": "ferromagnetic", "kind_of_order_is_decided_in_this_method": false, "net_moment_μB_per_formula_unit": 1.27, "formation_energy_with_spin_orbit_eV_per_atom": -0.739, "band_gap_with_spin_orbit_eV": 0.0, "states_at_fermi_level_with_spin_orbit_per_eV_per_atom": 0.26, "dimensions_of_bonding": 3, "is_polar": true, "nearest_neighbours_Å": {"Ir–O": 1.93, "Pd–O": 2.04, "Bi–O": 2.15}, "neighbours": {"Bi": "6 O (2 at 2.15, 2 at 2.17 and 2 at 2.21 Å) [BiO₆ octahedron, angles 74 to 104°]", "Pd": "6 O (2 at 2.04, 2 at 2.06 and 2 at 2.09 Å) [PdO₆ octahedron, angles 70 to 103°]", "Ir": "6 O (2 at 1.93, 2 at 1.99 and 2 at 2.01 Å) [IrO₆ octahedron, angles 72 to 103°]", "O1": "1 Ir at 2.01 Å, 1 Pd at 2.06 Å and 1 Bi at 2.15 Å", "O2": "1 Ir at 1.99 Å, 1 Pd at 2.04 Å and 1 Bi at 2.17 Å", "O3": "1 Ir at 1.93 Å, 1 Pd at 2.09 Å and 1 Bi at 2.21 Å"}, "shortest_distances_of_other_pairs_Å": {"Bi–Ir": 3.24, "Bi–Pd": 3.25, "Pd–Ir": 3.31}, "lowest_mixture_of_other_formulas": [{"formula": "Bi3Pd3O11", "space_group": "Pn-3", "share_of_atoms": 0.63, "formation_energy_eV_per_atom": -0.884, "structure_is_by_analogy": true}, {"formula": "IrO2", "space_group": "P4_2/mnm", "share_of_atoms": 0.333, "formation_energy_eV_per_atom": -0.949, "structure_is_from": "the Materials Project"}, {"formula": "O2", "space_group": "C2/m", "share_of_atoms": 0.037, "formation_energy_eV_per_atom": -0.028, "structure_is_from": "the Materials Project"}], "energy_above_that_mixture_meV_per_atom": 94}, "notes_on_the_results": {"notes": ["Through its 6 O, Bi shares edges with 1 Pd and 1 Ir, and corners with 4 Pd and 4 Ir. Through its 6 O, Pd shares edges with 1 Bi and 1 Ir, and corners with 4 Bi and 4 Ir. Through its 6 O, Ir shares edges with 1 Bi and 1 Pd, and corners with 4 Bi and 4 Pd.", "The formation energy is relative to rhombohedral Bi, fcc Pd (ferromagnetic in r²SCAN, unlike the real metal; the moments lower that metal by about 10 meV per Pd atom), fcc Ir and O₂ molecules.", "The magnetic order is undecided, since the lowest states are too close to rank with confidence.", "Its electrons could fill whole bands, but these overlap the next by at least 0.95 eV."]}, "run_times": {"relaxation_and_ground_state": ["The learned potential PET-MAD, first guess at the structure, which DFT may not use (18 atoms): 17 s on 4 vCPUs (AMD EPYC).", "r²SCAN single point, 10 runs: from 11 s (18 atoms, 72 k-points, light settings) to 36 s (36 atoms, 36 k-points, spin-polarised, light settings) on 4 vCPUs, summing to 4.0 min.", "r²SCAN single point, 7 runs (spin-polarised): from 17 s (36 atoms, 36 k-points, light settings) to 67 s (36 atoms, 256 k-points) on 16 vCPUs, summing to 3.7 min.", "r²SCAN relaxation (18 atoms, 192 k-points, spin-polarised, 6 steps): 19 s on 16 vCPUs (AMD EPYC).", "r²SCAN single point with band energies (18 atoms, 512 k-points, bands at 121 k-points, spin-polarised): 39 s on 16 vCPUs (AMD EPYC).", "r²SCAN single point with density of states (18 atoms, 72 k-points, 576-point k-mesh for the density of states, spin-polarised): 17 s on 16 vCPUs (AMD EPYC).", "r²SCAN+SOC single point with density of states (18 atoms, 72 k-points, 576-point k-mesh for the density of states): 69 s on 16 vCPUs (Intel Xeon).", "Together these used 1.9 vCPU-hours."]}}